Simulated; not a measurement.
{"title": "Diffusion of Os through TiN, by N vacancies", "series": ["Guests in TiN, on the N site", "Os in conducting nitrides, on a non-metal's site"], "method": "Plane-wave PAW DFT in our DFT code, in a neutral periodic cell of the ideal crystal, of fixed size, at 0 K, with no zero-point energy or spin–orbit coupling. The learned potential PET-OMat-S 1.0 proposed starting structures, and gives none of the values. r²SCAN relaxed them with quicker settings: a 2×2×2 k-mesh, a smearing of 0.2 eV, coarser grids, larger cores for a host's late metals, and plane waves that fade out around 390 eV. r²SCAN's energies are single points at those structures, on a 6×6×6 mesh (interpolated from a coarser one) with that cutoff at 570 eV and a search for lower electronic and magnetic states, and are extrapolated from a smearing of 0.1 eV to none. PBEsol, RPBE and optB86b-vdW gave single points on the coarse mesh, with spin only where r²SCAN has moments and with those structures stretched to each one's own lattice, and take r²SCAN's correction for the mesh.", "search": "The potential found 4 forms and tried 45 paths between them. r²SCAN then made 5 relaxations, screened the saddles that could matter by single points, and made 4 climbing-image elastic bands, from bent starts. No saddle's vibrations were calculated. The search allows one vacancy, within 5.4 Å of the guest, and at most one host atom on a wrong site, so it leaves out clusters of vacancies. This is diffusion through the perfect lattice, while in a real film grain boundaries are often much faster.", "definitions": "The migration barrier is the highest saddle of the lowest path found on which the guest can travel without end, over the defect's lowest form. The pair has to travel as a whole, so the vacancy must also get round the guest, or leave it and come back. A binding energy is positive where the two attract. The activation energies are the highest saddle over the lone guest on its site, with and without the cost of making the vacancy, and hold at low temperature while few guests are paired. But where a vacancy costs less than the binding energy, most guests on these sites are paired in equilibrium, so the one with equilibrium vacancies counts from the pair, and equals the migration barrier. Clusters aren't allowed for. A guest that prefers another sort of site has to pay that difference too. A removed host atom goes to a reservoir at either of two limits. Each is where the host meets that pure element (hexagonal close-packed Ti; N₂ gas) or, if that comes first, where the other element's vacancies cost nothing. Each method has its own limits, which are named as in r²SCAN. These are outer bounds, which ignore antisites, the host's other compounds and any that the guest would form. A relaxation volume is by how much the defect would swell a free crystal, and directions are on the conventional cell's three axes.", "known_errors": "Against measurements, the main method's activation energies with equilibrium vacancies, taken at a pure element's chemical potential or midway between the two and not at these records' narrower limits, were 51% off on average (2.25 eV, and at worst 101% too high, for Mo in MoSi₂) for 10 cases in TiC, ZrC, NbC, NiAl, MoSi₂, TiSi₂, CoSi₂ and TiN, and 9 were too high. That misses our mark for the values. The other functionals erred alike. The cell's size and the search's limits explain a part. The rest, which wasn't tested, is probably that real samples are off stoichiometry, and diffuse by clusters of defects or along boundaries. So diffusion in a real film may be many decades faster. The barrier wasn't checked apart from the other terms. In tests, a final mesh 1.6 times as dense moved 9 barriers by 0.01 eV on average (0.4% of their size, and 0.03 eV at most), and 21 vacancies' formation energies by 0.03 eV on average (1.4% of their size, and 0.13 eV at most). Cells of twice the size moved 14 barriers by 0.09 eV on average (3.0% of their size, and 0.39 eV at most), and 12 vacancies' formation energies by 0.07 eV on average (2.3% of their size, and 0.29 eV at most). VASP in our DFT code's place moved 7 barriers by 0.01 eV on average (0.3% of their size, and 0.02 eV at most), and 4 vacancies' formation energies by 0.01 eV on average (0.3% of their size, and 0.02 eV at most). The search can miss a lower path or form. Of 53 routes that a test searched again, twice as hard and with other potentials, 4 ended with a saddle or a resting form over 0.1 eV lower, and 2 with one that much higher, by up to 23% of the barrier. Binding energies are less sure in proportion. The denser mesh moved 7 of them by 0.03 eV on average (9% of their size, and 0.06 eV at most), and the larger cells moved 10 by 0.04 eV (10%, and 0.14 eV at most).", "host": {"name": "TiN", "structure": "rock salt", "space_group": "Fm-3m (225)", "r²SCAN lattice constants, Å": [4.232, 4.232, 4.232], "r²SCAN bulk modulus, GPa": 296, "supercell": "128 sites, at least 11.97 Å from their images", "formation energy, eV per atom": {"r²SCAN": -1.95, "PBEsol": -1.93, "RPBE": -1.52, "optB86b-vdW": -1.94}, "r²SCAN mean Bader charges, e": {"Ti": 1.83, "N": -1.83}, "r²SCAN chemical potentials, in eV from the pure elements'": {"Ti-rich (where N vacancies cost nothing)": {"Ti": -0.89, "N": -3.01}, "N-rich (where Ti vacancies cost nothing)": {"Ti": -3.1, "N": -0.8}}}, "values": {"migration barrier, eV": {"r²SCAN": 2.62, "PBEsol": 2.46, "RPBE": 2.21, "optB86b-vdW": 2.54}, "vacancy's formation energy, eV": {"against pure N": {"r²SCAN": 3.01, "PBEsol": 2.77, "RPBE": 2.05, "optB86b-vdW": 2.93}, "Ti-rich (where N vacancies cost nothing)": {"r²SCAN": 0.0, "PBEsol": 0.0, "RPBE": 0.0, "optB86b-vdW": 0.0}, "N-rich (where Ti vacancies cost nothing)": {"r²SCAN": 2.22, "PBEsol": 2.54, "RPBE": 1.76, "optB86b-vdW": 2.52}}, "activation energy with equilibrium vacancies, eV": {"Ti-rich (where N vacancies cost nothing)": {"r²SCAN": 2.62, "PBEsol": 2.46, "RPBE": 2.21, "optB86b-vdW": 2.54}, "N-rich (where Ti vacancies cost nothing)": {"r²SCAN": 4.66, "PBEsol": 4.88, "RPBE": 3.79, "optB86b-vdW": 4.93}}, "binding energy of the lowest pair, eV": {"r²SCAN": 0.18, "PBEsol": 0.13, "RPBE": 0.18, "optB86b-vdW": 0.13}, "activation energy at a fixed concentration of vacancies, eV": {"r²SCAN": 2.44, "PBEsol": 2.34, "RPBE": 2.02, "optB86b-vdW": 2.41}, "r²SCAN binding energy of a pair 5.18 Å apart, partly with the quicker settings, eV": 0.07, "the path's highest hop that moves the guest": {"in which": "the guest moves 1.66 Å", "its top over the lowest pair, eV": {"r²SCAN": 0.55, "PBEsol": 0.55, "RPBE": 0.48, "optB86b-vdW": 0.61}}, "directions": "That barrier is for travel in all three dimensions.", "agreement": "r²SCAN, PBEsol, RPBE and optB86b-vdW put the migration barrier from 2.21 to 2.62 eV, a spread of 16% of r²SCAN's value."}, "rates": {"about": "Each is log₁₀ of a rate in s⁻¹, as ν exp(−E/kT) with that functional's energy. ν is 10 THz, the frequency in a sine-shaped well of the limiting hop's r²SCAN height, length and mass. That leaves out the entropy and the number of equivalent hops, which can add two or more decades, and an error of 0.1 eV is 0.75 decades at 400 °C.", "one pair's passages over the highest saddle": {"100 °C": {"r²SCAN": -22.4, "PBEsol": -20.3, "RPBE": -16.8, "optB86b-vdW": -21.3}, "400 °C": {"r²SCAN": -6.6, "PBEsol": -5.4, "RPBE": -3.5, "optB86b-vdW": -6.0}, "800 °C": {"r²SCAN": 0.7, "PBEsol": 1.4, "RPBE": 2.6, "optB86b-vdW": 1.1}}}, "the lowest form, in r²SCAN": {"form": "The guest is on a site of N, 0.19 Å from its centre. Empty site: N (2.8 Å from the guest).", "guest's nearest atoms' distances, Å": {"Ti": [2.27, 2.27, 2.3, 2.3, 2.38, 2.38], "N": [2.95, 2.95]}, "guest's Bader charge, e": -1.57, "guest's Bader volume, Å³": 19.7, "guest's moment, μB": 0.0, "relaxation volume, Å³": 16.0, "atoms around the guest (x y z from it, Å)": "Ti -0.01 -0.27 2.26; Ti -0.01 2.26 -0.27; Ti -2.29 -0.16 -0.16; Ti 2.29 -0.17 -0.17; Ti 0.00 -2.38 -0.15; Ti 0.00 -0.15 -2.38; N 2.14 2.03 -0.15; N 2.14 -0.15 2.03; N -2.15 2.03 -0.15; N -2.15 -0.15 2.03; N 0.00 2.04 -2.30; N 0.00 -2.30 2.04; N 2.15 -0.13 -2.29; N 2.15 -2.29 -0.13; N -2.16 -0.14 -2.28; N -2.16 -2.28 -0.13; N -0.01 -2.27 -2.27; Ti 2.15 1.95 1.95; Ti -2.15 1.95 1.95"}, "the highest saddle, in r²SCAN": {"on a hop in which": "an atom of N moves 2.99 Å", "guest's nearest atoms' distances, Å": {"N": [2.04, 2.44], "Ti": [2.24, 2.25, 2.27]}, "guest's Bader charge, e": -1.26, "guest's Bader volume, Å³": 20.3, "guest's moment, μB": 0.0, "relaxation volume, Å³": 21.6, "atoms around the guest (x y z from it, Å)": "N -0.30 1.90 0.66; Ti 0.61 -0.94 1.94; Ti -1.96 -0.91 -0.63; Ti 0.86 1.92 -0.88; N -1.66 -0.69 1.64; Ti 2.57 -0.64 -0.48; Ti 0.45 -0.64 -2.59; Ti -1.76 1.39 1.73; Ti 0.46 -2.81 -0.49; N 2.72 1.53 -0.51; N 2.60 -0.67 1.68; N 0.49 1.52 -2.74; N -1.70 -0.67 -2.62; N 0.46 -2.87 1.66; N -1.69 -2.86 -0.48; Ti 2.64 1.45 1.63; Ti -1.66 1.46 -2.66"}, "path": {"about": "Energies here are r²SCAN's with the quicker settings, over form A, which is the lowest with the final ones. These hops can be repeated without end, and each round advances the guest by 1.5 Å along [1 0 1] on average.", "forms": {"A": {"energy, eV": 0.0, "form": "The guest is on a site of N, 0.19 Å from its centre. Empty site: N (2.8 Å from the guest)."}, "B": {"energy, eV": 0.02, "form": "The guest lies off the sites, 0.78 Å from the nearest. Empty sites: N (0.8 Å from the guest), N (2.4 Å from the guest)."}}, "hops": [{"from": "A", "to": "B", "in which": "the guest moves 0.62 Å", "top, eV": 0.1}, {"from": "B", "to": "B", "in which": "an atom of N moves 2.99 Å", "top, eV": 2.64}, {"from": "B", "to": "B", "in which": "the guest moves 1.66 Å", "top, eV": 0.54}, {"from": "B", "to": "A", "in which": "the guest moves 0.62 Å", "top, eV": 0.1}]}, "run_times": ["r²SCAN relaxation of the perfect supercell, in our DFT code (128 atoms): 56 s on 16 vCPUs (AMD EPYC).", "r²SCAN single points at the full cutoff, on the fine mesh with a search for lower electronic states, and on the coarse mesh, in our DFT code, 2 runs (127 to 128 atoms): 399 to 652 s each on 32 vCPUs (AMD EPYC).", "single points in PBEsol, RPBE, optB86b-vdW, in our DFT code, 2 runs (127 to 128 atoms): 239 to 469 s each on 8 vCPUs (Intel Xeon).", "relaxations of a reference crystal or molecule in each functional, in our DFT code, 8 runs (2 atoms): 7 to 26 s each on 8 vCPUs (AMD EPYC).", "a search for forms and paths with the learned potential PET-OMat-S 1.0, which only proposes structures (127 atoms): 562 s on 8 vCPUs (AMD EPYC).", "a stretch of the search for the lowest path, which is many r²SCAN relaxations and elastic bands, in our DFT code (127 atoms): 94 s on one H100.", "r²SCAN single points at the full cutoff, on the fine mesh with a search for lower electronic states, and on the coarse mesh, in our DFT code, 5 runs (127 to 128 atoms): 37 to 43 s each on one H100.", "single points in PBEsol, RPBE, optB86b-vdW, in our DFT code, 2 runs (127 to 128 atoms): 11 to 25 s each on one H100.", "a search for single sites' forms with the learned potential PET-OMat-S 1.0, which only proposes structures, 2 runs (127 to 128 atoms): 71 to 340 s each on 4 vCPUs (AMD EPYC).", "r²SCAN relaxations of one site, in our DFT code, 2 runs (127 to 128 atoms): 56 to 239 s each on 8 vCPUs (AMD EPYC, AMD EPYC 9755)."]}